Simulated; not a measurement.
{"formula": "Pt2NbAl", "space_group": "P4/mmm", "property": "orbital make-up of the electronic states", "method": {"name": "r²SCAN, with Löwdin's projections of the states", "program": "our DFT code", "known_error": "In our tests on 61 crystals, our DFT code and VASP agreed within 0.05 eV on a centre and 1 point on a share nine times in ten, but another choice of orbitals often changes a share by 10 to 60% of itself, and typically moves a centre by 0.1 eV, or by 0.3 for an early metal's d and 0.7 for a metal's p."}, "notes": ["Our DFT code projects the states on free atoms' orbitals, made orthogonal by Löwdin's method, and our own script averages over energy, so counts and shares are approximate.", "A shell's centre is the mean energy of the middle 80% of its filled states, over all its element's atoms, and its marks are the means around their 10% and 90% points. Its count includes its share of the bonds, so a formally empty shell has one too.", "Energies are from the Fermi level, and states are counted down to −12 eV, or −17 for Nb 4d and Al 3p. A shell may have gaps between its marks, so its centre is a mean and needn't be a level. Weight in a distant band can pull a mark far out, and the centre too.", "Densities of states are of both spins, and are converged to about 5%, except beside narrow peaks and in dips. Those at the Fermi level are averaged over about 0.1 eV, so beside a steep edge they take in its tail.", "The rest of the states lies in shells that aren't named, such as most elements' outer s, or in no orbital, as between the atoms. Most metals' empty p shells aren't projected on, so their neighbours' counts and shares take in part of that weight.", "These states are calculated without spin–orbit coupling, which would split Pt 5d."], "structure": {"cell": {"a": 2.872, "c": 7.38}, "sites": [["Pt", "2g", 0, 0, 0.2788], ["Nb", "1c", 0.5, 0.5, 0], ["Al", "1d", 0.5, 0.5, 0.5]], "relaxed_in": "r²SCAN", "starting_structure": "a calculated one from the Alexandria database"}, "values": {"filled_shells": {"Pt 5d": {"electrons_per_atom": 9.0, "centre_eV": -4.56, "lower_mark_eV": -6.6, "upper_mark_eV": -2.4}, "Nb 4d": {"electrons_per_atom": 4.2, "centre_eV": -2.64, "lower_mark_eV": -5.8, "upper_mark_eV": -0.5}, "Al 3p": {"electrons_per_atom": 2.3, "centre_eV": -5.53, "lower_mark_eV": -9.3, "upper_mark_eV": -1.6}}, "states_at_the_fermi_level_per_eV_per_atom": 0.59, "mean_states_per_eV_per_atom_in_ranges_from_the_fermi_level": {"−1.5 to 0 eV": 0.44, "−0.3 to 0 eV": 0.55, "0 to 0.3 eV": 0.63, "0 to 1.5 eV": 0.59}, "shares_at_the_fermi_level_percent": {"Nb 4d": 44, "Pt 5d": 38, "Al 3p": 9, "the rest": 8}, "states_at_the_fermi_level_per_eV_per_atom_of_its_element": {"Pt 5d": 0.45, "Nb 4d": 1.05, "Al 3p": 0.22}}, "ground_state": {"method": "r²SCAN", "program": "our DFT code", "energy_above_hull_meV_per_atom": 31, "magnetic_order": "none"}, "notes_on_the_results": {"notes": ["Within 1.5 eV of the Fermi level the density of states, per eV and atom and averaged over about 0.1 eV, is highest (0.71) at +0.55 eV. It stays above half of that from −0.58 to +1.48 eV. Within 1.5 eV of the Fermi level it is lowest (0.32) at −0.80 eV."]}, "run_times": {"this_property": ["Our DFT code, r²SCAN single point with density of states (4 atoms, 720 k-points, 4,761-point k-mesh for the density of states): 13 s on 4 vCPUs (AMD EPYC)."]}}